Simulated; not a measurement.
{"property": "core-level binding energies and their shifts (XPS)", "surface": "α-cristobalite SiO₂(101) with 4.9 single silanols per nm²", "species": "What this step leaves on the surface.", "step": "Co-reactant's ligand exchange, on α-cristobalite SiO₂(101) with 4.9 single silanols per nm²: first WCl₅ binds at O–H and loses Cl as HCl; and in this step NH₃ replaces the grafted group's Cl with NH₂, releasing HCl", "equation": "O–WCl₄* + NH₃ → O–WCl₃(NH₂)* + HCl", "notation": "A star marks what is bound to the surface. The atoms before a grafted atom count the surface's hydrogens that its ligands have taken, and it may be bonded to more.", "molecules": ["WCl₅, tungsten pentachloride", "NH₃, ammonia", "HCl, hydrogen chloride"], "structure_from": "r²SCAN+rVV10 in our DFT code relaxed it, after a search with a learned potential. In that functional the step's energy is +0.04 eV, where a negative one is downhill. That doesn't show that the step occurs, and the product may have lower forms.", "series": ["Core levels after a step on several surfaces: first WCl₅ binds at X–H and loses Cl as HCl; and in this step NH₃ replaces the grafted group's Cl with NH₂, releasing HCl, changing the surface", "Core levels after a step on α-cristobalite SiO₂(101) with 4.9 single silanols per nm²: first MCl₅ binds at O–H and loses Cl as HCl; and in this step NH₃ replaces the grafted group's Cl with NH₂, releasing HCl, changing the central atom M", "Core levels after a step on α-cristobalite SiO₂(101) with 4.9 single silanols per nm²: first a precursor of W binds at O–H and loses Cl as HCl; and in this step NH₃ replaces the grafted group's Cl with NH₂, releasing HCl, changing the rest of the precursor", "Core levels after a step on α-cristobalite SiO₂(101) with 4.9 single silanols per nm²: first WCl₅ binds at O–H and loses Cl as HCl; and in this step HY replaces the grafted group's Cl with Y, releasing HCl, changing the molecule HY"], "slab": "The slab was cut from the bulk crystal, with two sheets of tetrahedra. Its lowest layers are held at the bulk's places, and their cut bonds are capped with H. Its top was annealed with the learned potential PET-MAD-S 1.6, and r²SCAN+rVV10 then chose among several forms. Here its cell has 64 O, 32 Si, 17 H, W, 3 Cl and N in all, on 1.63 nm², which makes 0.61 of the added species per nm².", "definition": "A binding energy is the energy that takes one electron out of that atom's core shell, with the other electrons relaxed and the nuclei held, as in the main line of an X-ray photoelectron spectrum (XPS). It counts from the clean face's vacuum level, with the substrate's own lines held where they are on the clean face, as spectra are aligned in practice. A measured spectrum counts from the sample's Fermi level, and so lies several eV lower, so it's the distances between the lines here, the substrate's included, that compare with one. A shift is this line less the other, so that a positive one is a higher binding energy. Its initial-state part is the change in the depth of the shell's Kohn–Sham level without a hole, and its final-state part is the rest, which is negative where the hole is better screened. Satellites, multiplets and vibrations are left out.", "method": "Plane-wave PAW DFT in VASP 6.6.1, in r²SCAN, HSE06 and PBEsol, all on that one structure, with a cutoff of 450 eV, real-space projectors, Gaussian smearing of 0.05 eV, the Γ point, and the Coulomb kernel cut off across the vacuum. The PAW files are O, Si_GW, H, W_sv_GW, Cl_GW and N_GW. Each energy is the difference of two self-consistent total energies, with and without the hole (ΔSCF). The hole is spherical and has no spin, and the rest of the core is frozen. The runs are spin-polarised, with the total moment held at 1 μB. The electron leaves the slab. Our own classical correction turns the thin slab, with a hole in every cell, into a thick solid with one hole. It treats the hole as a charge in a layered dielectric (after Komsa and Pasquarello, Phys. Rev. Lett. 110, 095505, 2013), whose permittivity is the slab's own answer to a field in r²SCAN. With a hole the bands' fillings are held, with few or no empty bands, so VASP's warnings of too few bands and of their order are expected. The energy is minimised until a step gains under 3 meV, or for at most 21 steps (twice, if those still gain over 30), in PBEsol from the ground state's orbitals, and then in each other functional from the last one's. That aims at the state which grows out of the ground state, though where the hole pulls an empty level down, electrons can drift into it. Charges are Bader's, from critic2, and count the hole's own. They're only a rough guide to a shift, since a hole makes its atom's basin swell, and the border between two atoms of one element moves easily. So a species' gain of Bader electrons overstates what the hole draws from the slab, most of all where its atom is bonded to the surface. A bond here is a distance within about 0.4 Å of the sum of two covalent radii.", "scale": "The calculation gives only differences, so each functional is made to match one measured line of each element, which no shift depends on: W 4f7/2 at 31.4 eV from the Fermi level in tungsten (as given by the X-Ray Data Booklet), with HSE06 made to match r²SCAN on a smaller cell of it; Cl 2p3/2 at 207.39 eV in HCl gas (as given by Beach, 1985); N 1s at 405.52 eV in NH3 gas (as given by Jana and Herbert, 2023); O 1s at 539.9 eV in H2O gas (as given by Ozaki et al., 2016); Si 2p3/2 at 107.1 eV in SiH4 gas (our estimate from the 107.3 eV that Ozaki et al., 2016 give for Si 2p, which we take for the doublet's centre).", "known_errors": "Our lab check was on OH, water and small molecules on oxides, half of them on TiO₂. r²SCAN missed 14 measured shifts between two lines of one element in one sample by 0.30 eV on average, or 11% of their mean size (HSE06 by 0.31 eV and PBEsol by 0.29 eV), and by 1.1 at most, and had the right sign in 14 of the 14 of 0.2 eV or more. It missed 4 distances between lines of unlike elements by 0.34 eV on average, or 0.16% (HSE06 by 0.26 eV and PBEsol by 0.53 eV), and by 0.5 at most. That met our own marks. It had no case like this one, with such a species on this sort of substrate, so these values' errors may be larger. A transition metal's own line in a compound is less sure: r²SCAN missed 6 measured shifts of Ti, Cr, Fe and Co between gases by 0.45 eV on average, or 18% (HSE06 by 0.30 eV). The scale of W is set in a metallic crystal, and carries over to other materials less well. On such scales r²SCAN's binding energies of gases were off from measurements by -0.1 to +0.1 eV for Sn, -1.2 to -0.3 eV for Ti, -1.1 to -0.3 eV for Cr, +0.3 to +0.4 eV for Fe and +0.2 to +0.9 eV for Co (at most 0.3%), and no other element was tested. A distance between such a line and another element's has that error too, and shifts between like compounds should be surer. On the molecules by which we chose the PAW files, r²SCAN's shifts differed on average from those of all-electron PySCF, whose whole core relaxes, by 0.07 eV for W (1%; 4 molecules; 0.03 eV in the final-state part alone), 0.09 eV for Cl (3%; 7 molecules; 0.03 eV in the final-state part alone), 0.04 eV for N (1%; 8 molecules; 0.02 eV in the final-state part alone), 0.03 eV for O (2%; 8 molecules; 0.05 eV in the final-state part alone) and 0.18 eV for Si (7%; 6 molecules; 0.11 eV in the final-state part alone). In tests on a few insulators and semiconductors, a line moved by 0.03 eV on average and 0.16 at most with the holes twice as far apart, at the same coverage (21 holes, in PBEsol); by 0.03 eV on average and 0.10 at most with a thicker slab (9 holes, in PBEsol); by 0.01 eV on average and 0.08 at most with a finer k-mesh (15 holes, in PBEsol); by 0.03 eV on average and 0.13 at most with a cutoff of 600 eV and exact projectors (9 holes, in r²SCAN). Between our thin slabs of one compound, the distance of the substrate's own lines from each other varies by up to about 0.4 eV (0.7 in SrTiO₃). No shift of a surface species from a free molecule was checked against measurements, and such a one also has the error of the face's vacuum level. The lines are for this coverage, and include the field of the species in the other cells. In three PBEsol tests outside metals, a quarter of the coverage moved a line by 0.14 to 0.37 eV, or 14 to 27% of the species' change to the vacuum level. A line also depends on its structure: bonds 0.02 Å shorter moved one molecule's Hf 4f by 0.22 eV.", "substrate": {"about": "Its own lines are of a hole on one atom near the clean slab's middle, which is only 4 Å under its outermost atoms, moved by their initial-state shifts to the mean of that element's atoms there.", "binding_energy_eV": {"Si 2p3/2": {"r²SCAN": 108.64, "HSE06": 108.69, "PBEsol": 108.4}, "O 1s": {"r²SCAN": 537.97, "HSE06": 537.95, "PBEsol": 537.94}}, "electronic_permittivity_in_the_slab's_middle_in_r²SCAN": 2.2, "change_of_the_vacuum_level_from_the_clean_face's_in_r²SCAN_eV": 0.06}, "lines": [{"line": "W 4f7/2", "atom": "W1", "which_is": "W in Cl3H2NW, bonded to N and 3 Cl, and to 2 O of the surface", "atoms_like_it_with_itself": 1, "bond_lengths_ang": {"N": [1.89], "Cl": [2.31, 2.33, 2.36], "surface O": [1.88, 2.43]}, "height_over_the_clean_face's_outermost_heavy_atom_ang": 1.3, "doubt": "The atom has a moment, so its measured line is split by the hole's spin, and this is only about the mean of those parts.", "binding_energy_eV": {"r²SCAN": 40.62, "HSE06": 40.91, "PBEsol": 40.13}, "shifts": [{"from": "free WF6's W bonded to 6 F", "eV": {"r²SCAN": -5.25, "HSE06": -5.54, "PBEsol": -5.05}, "initial-state_part_in_r²SCAN_eV": -3.47, "final-state_part_in_r²SCAN_eV": -1.78}], "in_r²SCAN": {"bader_charge_without_and_with_the_hole_e": [2.46, 2.25], "species'_gain_of_bader_electrons_with_the_hole": 0.32, "moment_without_and_with_the_hole_muB": [0.84, 0.71], "correction_for_the_hole's_images_already_included_eV": 2.19}}, {"line": "Cl 2p3/2", "atom": "Cl2", "which_is": "Cl in Cl3H2NW, bonded to W", "atoms_like_it_with_itself": 3, "bond_lengths_ang": {"W": [2.31]}, "height_over_the_clean_face's_outermost_heavy_atom_ang": 2.7, "binding_energy_eV": {"r²SCAN": 204.36, "HSE06": 204.41, "PBEsol": 204.37}, "shifts": [{"from": "free HCl's Cl bonded to H", "eV": {"r²SCAN": -3.03, "HSE06": -2.98, "PBEsol": -3.02}, "initial-state_part_in_r²SCAN_eV": -0.61, "final-state_part_in_r²SCAN_eV": -2.42}], "in_r²SCAN": {"bader_charge_without_and_with_the_hole_e": [-0.52, 0.1], "species'_gain_of_bader_electrons_with_the_hole": 0.19, "range_of_the_like_atoms'_initial-state_shifts_from_this_one_eV": [-0.18, 0.16], "correction_for_the_hole's_images_already_included_eV": 2.25}}, {"line": "N 1s", "atom": "N3", "which_is": "N in Cl3H2NW, bonded to 2 H and W", "atoms_like_it_with_itself": 1, "bond_lengths_ang": {"H": [1.01, 1.01], "W": [1.89]}, "height_over_the_clean_face's_outermost_heavy_atom_ang": 2.6, "binding_energy_eV": {"r²SCAN": 404.38, "HSE06": 404.46, "PBEsol": 404.35}, "shifts": [{"from": "free NH3's N bonded to 3 H", "eV": {"r²SCAN": -1.14, "HSE06": -1.06, "PBEsol": -1.17}, "initial-state_part_in_r²SCAN_eV": 1.56, "final-state_part_in_r²SCAN_eV": -2.7}], "in_r²SCAN": {"bader_charge_without_and_with_the_hole_e": [-1.21, -1.24], "species'_gain_of_bader_electrons_with_the_hole": 0.2, "correction_for_the_hole's_images_already_included_eV": 2.25}}, {"line": "O 1s", "atom": "O4", "which_is": "surface O bonded to H and Si, and to W of the species", "atoms_like_it_with_itself": 1, "bond_lengths_ang": {"H": [0.97], "Si": [1.66], "species W": [2.43]}, "hydrogen_bonds": ["donated to O, 2.19 Å from the H"], "height_over_the_clean_face's_outermost_heavy_atom_ang": -0.2, "binding_energy_eV": {"r²SCAN": 538.91, "HSE06": 538.93, "PBEsol": 538.8}, "shifts": [{"from": "the substrate's own line", "eV": {"r²SCAN": 0.94, "HSE06": 0.98, "PBEsol": 0.86}, "initial-state_part_in_r²SCAN_eV": 0.89, "final-state_part_in_r²SCAN_eV": 0.05}], "in_r²SCAN": {"bader_charge_without_and_with_the_hole_e": [-1.47, -0.9], "correction_for_the_hole's_images_already_included_eV": 2.06}}, {"line": "O 1s", "atom": "O5", "which_is": "surface O bonded to Si, and to W of the species", "atoms_like_it_with_itself": 1, "bond_lengths_ang": {"Si": [1.64], "species W": [1.88]}, "height_over_the_clean_face's_outermost_heavy_atom_ang": -0.3, "binding_energy_eV": {"r²SCAN": 537.31, "HSE06": 537.31, "PBEsol": 537.33}, "shifts": [{"from": "the substrate's own line", "eV": {"r²SCAN": -0.66, "HSE06": -0.64, "PBEsol": -0.61}, "initial-state_part_in_r²SCAN_eV": 0.35, "final-state_part_in_r²SCAN_eV": -1.01}], "in_r²SCAN": {"bader_charge_without_and_with_the_hole_e": [-1.35, -0.82], "correction_for_the_hole's_images_already_included_eV": 2.11}}], "agreement_of_the_functionals": {"shifts_whose_sign_they_agree_on": 5, "shifts_whose_sign_they_disagree_on": 0, "their_mean_span": "0.16 eV, or 7% of the shifts' mean size"}, "clean_face's_top_atoms'_binding_energies_in_r²SCAN_eV": ["O bonded to H and Si, 0.3 Å deep: 538.52", "O bonded to 2 Si, 1.3 Å deep: 538.13", "O bonded to 2 Si, 1.9 Å deep: 538.04", "O bonded to 2 Si, 2.9 Å deep: 537.98"], "structure": {"about": "In Å, with z along the outward normal. The atoms with lines are numbered, and the rest of the species and the slab's nearest atoms follow.", "cell_ang": [[12.857, 0.0, 0.0], [-2.052, 12.692, 0.0], [0.0, 0.0, 22.0]], "atoms": ["W1 0.00 0.00 0.00", "Cl2 1.80 -0.41 1.38", "N3 -1.40 0.04 1.27", "O4 1.92 0.24 -1.47", "O5 -0.93 0.19 -1.62", "Cl -0.32 -2.30 -0.14", "Cl 0.31 2.32 0.32", "H -1.70 0.89 1.73", "H -1.89 -0.78 1.60", "H 2.39 -0.62 -1.40", "Si -1.42 -0.39 -3.08", "Si 2.32 1.17 -2.79", "H -1.18 3.31 -0.78", "O -1.02 0.74 -4.17", "O 2.59 0.11 -3.98", "O 1.02 2.07 -3.08", "O -0.62 -1.75 -3.36", "O -2.98 -0.75 -3.17", "O 3.60 2.14 -2.61", "O -1.84 3.80 -1.30", "O 2.60 -2.78 -1.68", "Si -0.16 2.11 -4.19", "O -1.79 -4.10 -2.65", "O 4.73 -1.10 -3.08", "H 3.49 -2.89 -1.31", "Si 3.60 -1.12 -4.24"]}, "run_times": ["the ground state of a slab in VASP, in PBEsol and then r²SCAN and then HSE06, with its answer to a field (118 atoms): 3,512 s on 16 vCPUs (AMD EPYC).", "a core hole of a slab in VASP, in PBEsol and then r²SCAN and then HSE06, 5 runs (118 atoms): 1,343 to 2,772 s each on 16 vCPUs (AMD EPYC, Intel Xeon)."]}